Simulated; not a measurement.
{"formula": "MgPdO3", "space_group": "R3c", "property": "lattice thermal conductivity", "of": {"temperature_K": 600}, "method": {"name": "the phonons' Boltzmann equation with three-phonon, four-phonon and isotope scattering, and wave-like tunnelling between branches, on forces from r²SCAN", "program": "The DFT code, phono3py 4.13 and FourPhonon 1.3, with our own scripts for the force constants", "known_error": "In our test of r²SCAN near 300 K on 44 crystals that are bonded in three dimensions, it lay typically 13% above single crystals' measured values and 50% above polycrystals', and one in ten was off by a factor of 2."}, "notes": ["The conductivity is a mean over directions, for the perfect lattice as it is at 0 K, whether or not that survives to this temperature.", "The force constants were fitted to the forces in 142 randomly displaced supercells, with Born charges found by perturbation theory with r²SCAN.", "The strongest bonds set the cubic forces' share, which says little of a loosely held atom.", "The carriers' medians are weighted by the heat that each mode carries, and that of the free path needn't be the product of the other two. These medians follow whichever modes still carry the heat, so more scattering can raise them.", "Branches are counted from the lowest at each wavevector.", "The phonons' mesh has 1,089 wavevectors, and a listed mode's share of the heat is that of all its equivalent wavevectors together. The modes nearest Γ also stand for the longer waves that the mesh misses, so their shares, and those of the lowest frequencies, depend on the mesh.", "Tunnelling between branches is in the conductivity, and is left out of the shares of the heat and of the medians.", "The crystal is taken as perfectly ordered, and any mixing of its elements on one kind of site, as in a solid solution, would usually lower the conductivity, and greatly if their masses differ widely.", "Wavevectors q are in the reciprocal axes of the conventional cell."], "caution": "The crystal's structure or ground state is in some doubt; see the notes after the results.", "values": {"conductivity_W_per_m_K": 16, "conductivity_by_axis_W_per_m_K": {"a": 14, "b": 14, "c": 18}, "isotopically_pure_conductivity_W_per_m_K": 16, "conductivity_in_100_nm_grains_W_per_m_K": 9.9, "conductivity_by_axis_within_one_100_nm_grain_W_per_m_K": {"a": 9.4, "b": 9.4, "c": 11}, "frequency_below_which_heat_is_carried_in_100_nm_grains_cm-1": {"50%": 127, "90%": 280}, "percent_of_heat_by_the_lowest_three_branches_in_100_nm_grains": 78, "lattice_thermal_diffusivity_mm2_per_s": 4.2, "isochoric_heat_capacity_MJ_per_m3_K": 3.67, "heat_carriers": {"median_free_path_nm": 39, "median_speed_km_per_s": 3.8, "median_lifetime_ps": 8.4, "percent_of_heat_capacity_that_carries_half_the_heat": 1.2}, "frequency_below_which_heat_is_carried_cm-1": {"50%": 105, "90%": 215}, "percent_of_heat_by_frequency_cm-1": {"0 to 50": 21, "50 to 100": 29, "100 to 150": 28, "150 to 200": 11, "200 to 250": 3, "250 to 300": 4, "over 300": 5}, "percent_of_heat_by_branch": {"1": 37, "2": 19, "3": 29, "4": 3, "5": 2, "6": 1, "7 to 30": 8}, "modes_that_carry_the_most_heat": [{"branch": 3, "at": "q = (1/11, 0, 0)", "equivalent_wavevectors": 6, "frequency_cm-1": 50, "speed_km_per_s": 7.3, "lifetime_ps": 45, "percent_of_heat": 5.6}, {"branch": 3, "at": "q = (0, 0, 1/3)", "equivalent_wavevectors": 2, "frequency_cm-1": 55, "speed_km_per_s": 6.7, "lifetime_ps": 79, "percent_of_heat": 3.9}, {"branch": 1, "at": "q = (1/11, 0, 1/3)", "equivalent_wavevectors": 6, "frequency_cm-1": 38, "speed_km_per_s": 3.6, "lifetime_ps": 110, "percent_of_heat": 3.4}, {"branch": 1, "at": "q = (1/11, 0, 0)", "equivalent_wavevectors": 6, "frequency_cm-1": 28, "speed_km_per_s": 4.2, "lifetime_ps": 74, "percent_of_heat": 3.0}, {"branch": 1, "at": "q = (0, 1/11, 1/3)", "equivalent_wavevectors": 6, "frequency_cm-1": 39, "speed_km_per_s": 3.8, "lifetime_ps": 79, "percent_of_heat": 2.8}, {"branch": 1, "at": "q = (1/11, 1/11, 0)", "equivalent_wavevectors": 6, "frequency_cm-1": 46, "speed_km_per_s": 3.8, "lifetime_ps": 63, "percent_of_heat": 1.7}, {"branch": 2, "at": "q = (0, 1/11, 1/3)", "equivalent_wavevectors": 6, "frequency_cm-1": 44, "speed_km_per_s": 4.2, "lifetime_ps": 37, "percent_of_heat": 1.6}, {"branch": 3, "at": "q = (1/11, 0, 1/3)", "equivalent_wavevectors": 6, "frequency_cm-1": 78, "speed_km_per_s": 7.0, "lifetime_ps": 12, "percent_of_heat": 1.5}], "heat_capacity_weighted_anharmonic_linewidth_percent_of_frequency": 1.3, "cubic_forces_at_classical_thermal_displacements_percent_of_harmonic": 19, "four_phonon_percent_of_heat_carrying_phonons_scattering": 5, "tunnelling_percent_of_conductivity": 3}, "structure": {"cell": {"a": 5.121, "c": 13.665}, "sites": [["Mg", "6a", 0, 0, 0], ["Pd", "6a", 0, 0, 0.2026], ["O", "18b", 0.0372, 0.3626, 0.2724]], "relaxed_in": "r²SCAN", "starting_structure": "a calculated one from the Open Quantum Materials Database"}, "ground_state": {"method": "r²SCAN", "program": "dft", "energy_above_hull_meV_per_atom": 33, "magnetic_order": "none"}, "notes_on_the_results": {"notes": ["The conductivity would be 6% higher without four-phonon scattering, and unchanged in the relaxation-time approximation.", "Our own correction for the longest sound waves, which phono3py's mesh samples poorly, gives 11% of the conductivity.", "The grains' walls are taken to scatter every phonon. The conductivity in grains includes 0.39 W/(m K) of tunnelling, which was calculated again with the walls' scattering added to the modes' widths. The values by axis within one grain include tunnelling.", "By the fitted force constants, the lowest optical mode at Γ is 234 cm⁻¹, moving the atoms mostly along c, with 64% of its kinetic energy on Pd and 30% on Mg; and the lowest mode of the waves that double the cell, at q = (0, 1/2, 1), is 133 cm⁻¹, with 64% of its kinetic energy on Pd, 24% on O and 12% on Mg. A mode can be low because its atoms are heavy, so these shares needn't show which atom is held most loosely.", "A separate calculation of its harmonic spectrum, by frozen waves, found no imaginary mode at its own wavevectors.", "The remaining notes are on the crystal's structure and ground state.", "In our tests on compounds of Rh, Ir, Pd, Pt or Au with oxygen or a halogen, so narrow a gap in r²SCAN was typically 45 to 65% narrower than HSE06's, which may itself be too wide."]}, "run_times": {"this_property": ["Drawing of randomly displaced supercells: 2 s on 4 vCPUs (AMD EPYC).", "r²SCAN single point, 76 runs: from 8 s (50 atoms, 12 k-points) to 19 s (50 atoms, 3×3×3 k-mesh) on 16 vCPUs (AMD EPYC), summing to 14 min.", "r²SCAN single point, 70 runs: from 11 s (30 atoms, 18 k-points) to 25 s (40 atoms, 16 k-points) on 4 vCPUs (AMD EPYC), summing to 21 min.", "r²SCAN DFPT permittivity and Born charges with their ground state (10 atoms, 6×6×6 k-mesh, further k-points of its own for the field's response): 18 s on 16 vCPUs (AMD EPYC).", "phono3py and FourPhonon, phonon Boltzmann transport with three-phonon scattering and randomly sampled four-phonon processes, after a fit of force constants to given forces (10 atoms, 1,089 three-phonon q-points): 5.3 min on 16 vCPUs (AMD EPYC).", "Together these used 6.5 vCPU-hours."]}}